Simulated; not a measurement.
{"formula": "CeFe2Si2", "space_group": "I4/mmm", "property": "plasma frequency and Fermi velocity", "method": {"name": "r²SCAN", "program": "The DFT code and BoltzTraP2 26.3.1", "known_error": "In our tests on 28 metals, its plasma frequencies missed the measured ones by 13% in the median and were mostly too high, most of all in the magnets Fe and FeSn, at 1.7 and 2.6 times the measured."}, "notes": ["BoltzTraP2 interpolated the bands from 3919 irreducible k-points. The sums over the Fermi surface are at 300 K, without spin–orbit coupling. The plasma frequency is Drude's, unscreened. All electrons are taken to have one mean free path λ, which isn't calculated. Correlations that make electrons heavier are left out.", "These are the figures of the magnetic order that is given, and can change much with that order.", "Where Ce's 4f states lie at the Fermi level, their correlation can make the real velocity and plasma frequency far lower.", "The remaining notes are on the crystal's structure and ground state.", "r²SCAN leaves the 4f electron of trivalent Ce at the Fermi level, which can make an insulator a metal. A partly filled 4f shell has several states in r²SCAN, and a calculation can end in one that is up to 0.1 eV per atom above the lowest.", "r²SCAN can give a metal moments that are too large, or that the real one lacks, and can choose the wrong order."], "values": {"plasma_frequency_eV": 1.92, "rms_fermi_velocity_1e5_m_per_s": 2.08, "resistivity_times_mean_free_path_1e-16_ohm_m2": 35.0, "lowest_plasma_frequency_eV": 1.79, "highest_plasma_frequency_eV": 2.14, "resistivity_times_mean_free_path_along_best_axis_1e-16_ohm_m2": 34.4, "resistivity_times_mean_free_path_along_worst_axis_1e-16_ohm_m2": 35.3, "spin_polarisation_of_current_percent": 26}, "structure": {"cell": {"a": 3.941, "c": 10.59}, "sites": [["Ce", "2a", 0, 0, 0], ["Fe", "4d", 0, 0.5, 0.25], ["Si", "4e", 0, 0, 0.3832]], "relaxed_in": "r²SCAN", "starting_structure": "a calculated one from the Materials Project"}, "ground_state": {"method": "r²SCAN", "program": "dft", "energy_above_hull_meV_per_atom": 0, "magnetic_order": "ferromagnetic"}, "notes_on_the_results": {"notes": ["The plasma frequency is 1.79 eV in the ab plane and 2.14 along c, with a root mean square of 1.92.", "The resistivity times λ is 35.3 × 10⁻¹⁶ Ω m² in the ab plane and 34.4 along c, with a harmonic mean of 35.0.", "The mean plasma frequency is 1.52 eV for the majority spin and 1.16 eV for the minority spin, which add in squares. In these sums the two spins have 0.42 and 0.12 states per eV and atom, with root-mean-square velocities of 1.87 and 2.66 × 10⁵ m/s. With one relaxation time, the current's spin polarisation is 26%, in favour of the majority spin."]}, "run_times": {"this_property": ["r²SCAN single point with band energies (5 atoms, 1,152 k-points, bands at 89 k-points, spin-polarised): 67 s on 4 vCPUs (AMD EPYC).", "r²SCAN single point with band energies, 12 runs (5 atoms, 1,152 k-points, spin-polarised): from 24 s (bands at 320 k-points) to 43 s (bands at 979 k-points) on 16 vCPUs (AMD EPYC), summing to 6.7 min.", "BoltzTraP2, band interpolation and Boltzmann transport, 4 runs (5 atoms): from 6 s (10 bands, 89 irreducible k-points) to 21 s (10 bands, 1,470 irreducible k-points) on 4 vCPUs (AMD EPYC), summing to 43 s.", "BoltzTraP2, band interpolation and Boltzmann transport (5 atoms, 10 bands, 3,919 irreducible k-points): 70 s on 32 vCPUs (AMD EPYC).", "Together these used 2.5 vCPU-hours."]}}